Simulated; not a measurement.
{"formula": "DyBi2O4Br", "space_group": "P4/mmm", "property": "dielectric response", "method": {"name": "r²SCAN perturbation theory, at 0 K", "program": "our DFT code", "known_error": "In our tests of r²SCAN on salts of Pb or Bi, without spin–orbit coupling, the static permittivity was typically 17% from the measured one and up to 68% (12 crystals), and no electronic permittivity under 10 was compared with a measurement, but no tested crystal had 4f in the core."}, "notes": ["The indices and the reflectance, at normal incidence, hold well below the gap and above the vibrations, and the polarisability is by Clausius and Mossotti's relation. A single permittivity is a mean over directions, and the single index and the reflectance follow from the mean electronic permittivity. The principal indices are listed lowest first, and the birefringence is their spread.", "Tensors have x along a and y in the plane of a and b, and a Born tensor is that of the atom at its site's listed position, with a row for each direction of the field.", "The listed frequencies are harmonic, at Γ and transverse, with each degenerate set given once. Stability away from Γ wasn't calculated.", "The remaining notes are on the crystal's structure and ground state.", "Dy is calculated as trivalent, with its 4f electrons held in the core, so their moment and levels are left out. Its PAW file is pslibrary's, regenerated with an added f projector that was set by agreement with VASP.", "The gap in r²SCAN is typically 20 to 30% too narrow, by our tests.", "With spin–orbit coupling a gap in r²SCAN is usually too narrow, so it needn't be nearer the real one than the gap without.", "The ground state's values with spin–orbit coupling are our DFT code's without it, plus the changes that VASP finds in r²SCAN, since our DFT code can't add it with our PAW files that hold 4f electrons in the core."], "caution": "The crystal's structure or ground state is in some doubt; see the notes after the results.", "structure": {"cell": {"a": 3.876, "c": 9.256}, "sites": [["Dy", "1a", 0, 0, 0], ["Bi", "2h", 0.5, 0.5, 0.2677], ["O", "4i", 0, 0.5, 0.1485], ["Br", "1b", 0, 0, 0.5]], "relaxed_in": "r²SCAN", "starting_structure": "a measured one from the Crystallography Open Database"}, "values": {"static_permittivity": 23.8, "electronic_permittivity": 5.37, "ionic_permittivity": 18.4, "refractive_index": 2.32, "principal_refractive_indices": [2.207, 2.369, 2.369], "birefringence": 0.162, "reflectance_below_the_gap": 0.158, "electronic_polarisability_Å3_per_formula_unit": 19.7, "static_permittivity_tensor": [[27.5, 0, 0], [0, 27.5, 0], [0, 0, 16.2]], "electronic_permittivity_tensor": [[5.61, 0, 0], [0, 5.61, 0], [0, 0, 4.87]], "born_charges_e": [{"site": "Dy", "mean": 4.21, "tensor": [[3.72, 0, 0], [0, 3.72, 0], [0, 0, 5.2]]}, {"site": "Bi", "mean": 4.32, "tensor": [[5.08, 0, 0], [0, 5.08, 0], [0, 0, 2.8]]}, {"site": "O", "mean": -2.75, "tensor": [[-3.84, 0, 0], [0, -2.17, 0], [0, 0, -2.23]]}, {"site": "Br", "mean": -1.85, "tensor": [[-1.84, 0, 0], [0, -1.84, 0], [0, 0, -1.86]]}], "infrared_active_frequencies_cm-1": [69, 79, 106, 194, 269, 417, 462], "permittivity_that_each_adds": [6.27, 2.83, 0.47, 0.03, 7.47, 0.93, 0.4], "other_optical_frequencies_cm-1": [59, 124, 277, 310, 436, 465, 547], "highest_polar_longitudinal_frequency_cm-1": 539}, "ground_state": {"method": "r²SCAN", "program": "our DFT code", "energy_above_hull_meV_per_atom": 0, "magnetic_order_without_4f_moments": "none"}, "notes_on_the_results": {"notes": ["Of the 18.4 that the ions add to the mean permittivity, 7.47 comes from the vibration at 269 cm⁻¹ (kinetic energy 90% O), 6.27 from that at 69 cm⁻¹ (88% Br and 11% Bi) and 2.83 from that at 79 cm⁻¹ (86% Br and 10% Dy). The polar vibrations' mean frequency, weighted by what each adds and taken over inverse squares, is 98 cm⁻¹.", "The lowest optical vibration's kinetic energy is 96% Bi, and the highest one's 96% O.", "The structure's symmetry forbids piezoelectricity.", "The remaining notes are on the crystal's structure and ground state.", "The ground state's band edges weren't searched for again with spin–orbit coupling, so its gap with that may be too wide."]}, "run_times": {"this_property": ["Our DFT code, r²SCAN DFPT Γ-point phonons, permittivity and Born charges with their ground state (8 atoms, 100 k-points, 400-point k-mesh for the field's response in a reduced basis, 1,176-point k-mesh for the sum of the electric susceptibility): 1.8 min on 16 vCPUs (AMD EPYC)."]}}